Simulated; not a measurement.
{"formula": "TaMo", "space_group": "Pm-3m", "property": "orbital make-up of the electronic states", "method": {"name": "r²SCAN, with Löwdin's projections of the states", "program": "our DFT code", "known_error": "In our tests on 61 crystals, our DFT code and VASP agreed within 0.05 eV on a centre and 1 point on a share nine times in ten, but another choice of orbitals often changes a share by 10 to 60% of itself, and typically moves a centre by 0.1 eV, or by 0.3 for an early metal's d and 0.7 for a metal's p."}, "notes": ["Our DFT code projects the states on free atoms' orbitals, made orthogonal by Löwdin's method, and our own script averages over energy, so counts and shares are approximate.", "A shell's centre is the mean energy of the middle 80% of its filled states, over all its element's atoms, and its marks are the means around their 10% and 90% points. Its count includes its share of the bonds, so a formally empty shell has one too.", "Energies are from the Fermi level, and states are counted down to −17 eV. A shell may have gaps between its marks, so its centre is a mean and needn't be a level. Weight in a distant band can pull a mark far out, and the centre too.", "Densities of states are of both spins, and are converged to about 5%, except beside narrow peaks and in dips. Those at the Fermi level are averaged over about 0.1 eV, so beside a steep edge they take in its tail.", "The rest of the states lies in shells that aren't named, such as most elements' outer s, or in no orbital, as between the atoms. Most metals' empty p shells aren't projected on, so their neighbours' counts and shares take in part of that weight.", "These states are calculated without spin–orbit coupling, which would split Ta 5d."], "structure": {"cell": {"a": 3.215}, "sites": [["Ta", "1a", 0, 0, 0], ["Mo", "1b", 0.5, 0.5, 0.5]], "relaxed_in": "r²SCAN", "starting_structure": "a calculated one from the Open Quantum Materials Database"}, "values": {"filled_shells": {"Ta 5d": {"electrons_per_atom": 3.9, "centre_eV": -2.03, "lower_mark_eV": -3.9, "upper_mark_eV": -0.5}, "Mo 4d": {"electrons_per_atom": 5.3, "centre_eV": -1.96, "lower_mark_eV": -3.9, "upper_mark_eV": -0.5}}, "states_at_the_fermi_level_per_eV_per_atom": 0.57, "mean_states_per_eV_per_atom_in_ranges_from_the_fermi_level": {"−1.5 to 0 eV": 1.31, "−0.3 to 0 eV": 0.92, "0 to 0.3 eV": 0.49, "0 to 1.5 eV": 0.4}, "shares_at_the_fermi_level_percent": {"Mo 4d": 49, "Ta 5d": 31, "the rest": 20}, "states_at_the_fermi_level_per_eV_per_atom_of_its_element": {"Ta 5d": 0.36, "Mo 4d": 0.56}}, "ground_state": {"method": "r²SCAN", "program": "our DFT code", "energy_above_hull_meV_per_atom": 0, "magnetic_order": "none"}, "notes_on_the_results": {"notes": ["Within 1.5 eV of the Fermi level the density of states, per eV and atom and averaged over about 0.1 eV, is highest (1.86) at −0.70 eV. It stays above half of that from −2.28 to −0.12 eV, which reaches beyond those 1.5 eV. Within 1.5 eV of the Fermi level it is lowest (0.21) at +1.30 eV."]}, "run_times": {"this_property": ["Our DFT code, r²SCAN single point with density of states (2 atoms, 11×11×11 k-mesh, 20×20×20 k-mesh for the density of states): 4 s on 4 vCPUs (AMD EPYC)."]}}